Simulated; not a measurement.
{"formula": "CuGaTeSe", "space_group": "Cc", "property": "point defect", "of": {"defect": "N on Te's site"}, "method": {"name": "r²SCAN+rVV10 supercell at one k-point, searched from several starting structures in PBEsol, corrected for its size, and set against HSE06's band edges", "program": "VASP 6.6.1, with our DFT code for the band edges and the permittivity, and pydefect 0.10.1 for the correction", "known_error": "Twenty-four acceptors' levels were 0.26 eV from measured ones on average, and mostly too deep; formation energies were 0.5 eV off for Schottky and Frenkel pairs, nearly all in halides, and a like calculation of neutral oxygen vacancies was 0.8 eV off."}, "notes": ["Charges from +1 to −1 were calculated, in a supercell of 48 atoms whose images lie 10.8 Å apart. There, at one mean-value k-point, away from Γ, VASP relaxed eight defect structures with PBEsol, and then, with r²SCAN+rVV10, the best at each charge that the defect held. A relaxation stops, often at its first step in the second functional, once it is predicted to gain under 4 meV more in the first or 8 meV in the second, and that gain is counted. One that runs out of steps may have up to 50 meV left. The size correction (after Kumagai and Oba) uses a static permittivity of 12.4 to 13.5 by axis.", "N₂ is taken as no richer than at 1000 K and 1 bar, and all else is at 0 K.", "Only the nearest neighbours are listed, so longer bonds may be left out.", "The remaining notes are on the crystal's structure and ground state.", "r²SCAN+rVV10 puts Cu's and Ag's filled d levels too high, so such a compound's gap is typically 0.6 to 1.1 eV too narrow, and can close."], "structure": {"cell": {"a": 8.189, "b": 8.187, "c": 7.026, "beta": 125.01}, "sites": [["Cu", "4a", 0, 0.138, 0], ["Ga", "4a", 0.0242, 0.3854, 0.4995], ["Te", "4a", 0.1337, 0.1195, 0.7503], ["Se", "4a", 0.1417, 0.3725, 0.2492]], "relaxed_in": "r²SCAN+rVV10", "starting_structure": "a calculated one from the Open Quantum Materials Database"}, "values": {"host_band_gap_eV": 1.36, "stable_charges": [0, -1], "transition_levels": [{"charges": "0/-1", "above_valence_band_eV": 0.04, "below_conduction_band_eV": 1.32, "kind": "shallow acceptor"}], "formation_energy_with_fermi_level_at_valence_band_top_eV": {"0": 2.65, "-1": 2.69}, "formation_energy_with_fermi_level_in_mid_gap_eV": 2.01, "growth_for_these_energies": {"favours_the_defect": "most", "chemical_potentials_from_elements_at_0_K_eV": {"N": -1.03, "Te": -0.41}, "in_equilibrium_with": ["the phases into which the crystal would decompose, in its place", "N₂ gas at 1000 K and 1 bar", "solid CuGaSe₂ from the Materials Project", "solid CuGaTe₂ from the Materials Project", "solid Cu₅Ga (structure by analogy)", "solid GaSe from the Materials Project"]}}, "ground_state": {"method": "r²SCAN+rVV10", "program": "our DFT code", "energy_above_hull_meV_per_atom": 14, "magnetic_order": "none"}, "notes_on_the_results": {"notes": ["Aligned by the mean electrostatic potential, HSE06's valence-band top lies 0.47 eV below r²SCAN+rVV10's, and its conduction-band bottom 0.22 eV above r²SCAN+rVV10's, whose gap is 0.67 eV with the supercell's settings. These values leave out spin–orbit coupling, which narrows the ground state's gap by 0.08 eV. Unless it is said below, a deep level stays put while those edges move, so its depth changes by that edge's shift.", "The level (0/−1) is shallow: no deeper state of its hole was found by a search that began in PBEsol, and a hydrogen-like model with a calculated band mass of 0.41 free-electron masses binds it by roughly 0.035 eV.", "At a charge of −1, it has 2 Ga at 1.93 Å and 2 Cu at 1.97 Å, where Te had 2 Cu at 2.55 Å and 2 Ga at 2.62 Å, and lies 0.3 Å off the site, and 2 Cu atoms have moved 0.8 Å towards the defect's site.", "These energies put the crystal 14 meV per atom above its competing phases of other formulas, which is within the functional's error, so it is taken as level with them, which narrows the chemical potentials' range or fixes them."]}, "run_times": {"this_property": ["Our DFT code, r²SCAN single point, 2 runs (8 atoms): 7 s (60 k-points) and 16 s (200 k-points) on 4 vCPUs (AMD EPYC).", "Our DFT code, r²SCAN single point with band energies (8 atoms, 128 k-points, bands at 172 k-points): 19 s on 16 vCPUs (AMD EPYC).", "Our DFT code, r²SCAN single point with band energies (8 atoms, 128 k-points, bands at 5 k-points): 12 s on 4 vCPUs (AMD EPYC).", "Our DFT code, HSE06 single point with band energies (8 atoms, 75 k-points, bands at 2 k-points): 2.0 min on 16 vCPUs (AMD EPYC).", "Our DFT code, r²SCAN single point with band energies (8 atoms, 100 k-points, bands at 4 k-points): 14 s on 4 vCPUs (AMD EPYC).", "Our DFT code, r²SCAN DFPT Γ-point phonons, permittivity and Born charges with their ground state (8 atoms, 200 k-points, further k-points of its own for the field's response): 4.8 min on 16 vCPUs (AMD EPYC).", "pydefect, finite-size charge corrections, 7 runs: 2 to 3 s each on 4 vCPUs (AMD EPYC), summing to 16 s.", "Its runs, timed or not, include those on the perfect crystal, and any on an element, but not those behind its hull of competing phases."]}}